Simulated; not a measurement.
{"formula": "NaNiF3", "space_group": "Cmcm", "property": "refractive index and optical absorption", "method": {"name": "r²SCAN+U by independent particles, moved to HSE06's gap, without excitons, local fields, phonons or spin–orbit coupling", "program": "dft", "known_error": "We have no test on magnets, and in our tests on 54 other crystals with direct gaps over 1.2 eV, it missed the refractive index measured below the gap by 3% on average."}, "notes": ["In a magnet one shift for all transitions is crude, and those within an ion's own shell, which colour many such crystals, are missing.", "The onsets share the error of HSE06's gap. In our tests on 44 magnetic insulators of 3d metals, HSE06 missed the measured gap, mostly an edge of absorption, by 0.7 eV on average, and was usually too wide.", "The remaining notes are on the crystal's structure and ground state.", "The measured crystal that matches it was made under high pressure, and may be only metastable at normal pressure.", "A real form can lie above another if it is made at high pressure or temperature. DFT can also misrank two forms, as r²SCAN puts rutile above anatase, and hcp Co above bcc.", "In our tests on five chlorides and bromides, the gap in r²SCAN with a U was up to 1.5 eV too narrow. We have tested no fluoride, whose gap may be several eV too narrow.", "r²SCAN+U can choose the wrong magnetic order, or give one to a crystal that really has none."], "values": {"refractive_index_at_long_wavelengths": 1.48, "electronic_permittivity": 2.2, "refractive_index_at_589_nm": 1.49, "refractive_index_at_589_nm_by_polarisation": {"along a": 1.5, "along b": 1.48, "along c": 1.49}, "birefringence_at_long_wavelengths": 0.015, "birefringence_at_589_nm": 0.016, "abbe_number": 75, "onset_of_direct_absorption_at_1_per_μm_eV": 6.43, "onset_above_band_gap_eV": 0.14, "onset_of_direct_absorption_at_10_per_μm_eV": 6.72, "direct_absorption_at_589_nm_per_μm": 0, "efficiency_of_an_ideal_solar_cell_0.5_μm_thick_by_direct_absorption_percent": 0.0}, "measured": ["Measured on NaNiF3 (Pnma): refractive index 1.462 (at 589 nm)."], "structure": {"cell": {"a": 3.007, "b": 9.968, "c": 7.353}, "sites": [["Na", "4c", 0, 0.2534, 0.25], ["Ni", "4a", 0, 0, 0], ["F", "4c", 0, 0.9233, 0.25], ["F", "8f", 0, 0.3707, 0.5586]], "relaxed_in": "r²SCAN+U (U = 2.4 eV on Ni)", "starting_structure": "a measured one from the Crystallography Open Database"}, "ground_state": {"method": "r²SCAN+U", "program": "dft", "energy_above_hull_meV_per_atom": 14, "magnetic_order": "antiferromagnetic"}, "notes_on_the_results": {"notes": ["Every transition is moved up by 1.13 eV, which makes the least direct gap 6.35 eV, as in HSE06. The band gap in HSE06 is 6.30 eV, and without phonons nothing is absorbed between the two.", "The transition across r²SCAN+U's least direct gap, at Γ, is forbidden or nearly so: its Kane energy 2|p|²/m is under 0.01 eV. The first transition at that point whose mean Kane energy is 1 eV or more lies 2.01 eV higher.", "Some polarisation reaches 1 per μm at 6.39 eV, and at 6.49 eV all of them do, a spread of 0.11 eV. By axis, it is first reached at 6.49 eV along a, 6.39 eV along b and 6.42 eV along c.", "Up to 13 eV, the mean ε₂, smoothed, has peaks of 0.55 at 6.9 eV, 1.8 at 8.8 eV and 1.4 at 10.3 eV.", "The remaining notes are on the crystal's structure and ground state.", "The crystal lies 14 meV per atom above another structure of this formula, a measured one (COD 1546377) in space group Pnma."]}, "run_times": {"this_property": ["HSE06 single point with band energies (10 atoms, 48 k-points, bands at 4 k-points, spin-polarised): 24 s on 16 vCPUs (AMD EPYC).", "r²SCAN+U single point with independent-particle optics, 2 runs (10 atoms, 400 k-points, spin-polarised): 23 s (1 k-point for the optics, 28 empty bands) and 2.6 min (37 empty bands) on 16 vCPUs (AMD EPYC).", "Together these used 54 vCPU-minutes."]}}